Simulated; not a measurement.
{"film": "amorphous In–Ga oxide (In:Ga = 2:1)", "defect": "one added H", "method": "Plane-wave PAW DFT in VASP 6.6.1, with the potentials In_d, Ga_d_GW, Zn, O and H, at 450 eV, in a periodic amorphous cell of about 72 metal atoms, made self-consistent at the one k-point (¼, ¼, ¼). Each run begins with a rough one in PBEsol, which in a charged cell gives a BRMIX warning, as it starts from neutral atoms. Every run is a single point at a structure that r²SCAN relaxed in our DFT code, in a cell that a learned potential had quenched. A defect's structure is a minimum from a search about one site. It needn't be the lowest there, nor its charge the stable one. The cell has one defect for about 100 O, and a uniform background cancels any charge. Its O are matched to the perfect film's by the least movement, which also names any vacant site, and a distance from the defect is from the nearest of that site and its H. The O K edge is the absorption of X-rays by one O's 1s electron, in the dipole approximation, as the mean of three polarisations. The cell is made self-consistent, without spin, with a whole 1s electron or half of one taken from that O and from the cell, in the meta-GGA r²SCAN or LAK. With that density held, the empty levels are found at four special k-points. A line's energy is its level, plus the cost in total energy of the whole hole in the same functional, plus one constant for each method, which puts crystalline ZnO's highest peak at 537.6 eV, the median of seven published spectra, which span 1.1 eV. Lines are Gaussians, 1 eV wide at half height, and there are no vibrations or excitations of a second electron. Everything is for 528 to 548 eV. The edge is where the cross-section first reaches 0.25 Mb, the mean energy is weighted by it, and a peak is a maximum that stands out by 3% of the highest. An initial-state shift is the depth of r²SCAN's 1s level with no hole, less the mean in the perfect cell. For that, the levels of the half of the atoms that lie furthest from the defect are aligned with the perfect cell's. The O is the hydroxyl's, or at a vacancy the one within 4 Å whose level the vacancy changes most, up or down. It's compared with the O at the same site of the perfect film. A film's spectrum would be the mean over all its O. The initial-state shifts aren't corrected for the charged defect's periodic images or background. In, Ga and Zn count as bonded to O within 2.65, 2.35 and 2.5 Å, and to H within 2.45, 2.2 and 2.25, and H to O within 1.3.", "film's_making": "The film is modelled by 8 cubic, periodic and stoichiometric cells of 180 atoms, with no surface and no hydrogen of their own. A learned potential cooled each from a melt, at 10 K/ps from 1,900 to 700 K, at no pressure. r²SCAN relaxed the cells to zero pressure, though a cube keeps a shear stress of about 1 GPa, and aged them: it put a vacancy (neutral, and +2) or a proton at each O, or a hydride beside each metal atom, relaxed, undid that and relaxed again, and kept any form that was over 0.04 eV lower with no O–O or metal–metal bond. A wider search can still find lower ones. A sputtered or ALD film isn't made so, and its structure may differ.", "known_errors": "At three sites in r²SCAN with a whole hole, a 3×3×3 mesh in place of the four k-points changed the cross-section by 1% on average, and moved the edge and peaks by at most 0.1 eV, though a faint peak can come or go. No larger cell was tried, and no second code has repeated a spectrum.", "lab_check": "Six measured peaks of crystalline β-Ga₂O₃, In₂O₃ and Mg(OH)₂ were compared with our nearest ones. On the scale that we had fixed beforehand, from the highest peaks of ZnO and MgO, r²SCAN's with a whole hole were 1.0 eV off on average, or 30% of the peaks' spacing, which misses our bar of 15%. That matched different peaks of MgO, so after seeing the spectra we set the scale here on ZnO alone. On it the miss is 0.5 eV (15%) with a whole hole in either functional, which is no fresh test. Half a hole does as well on the oxides, but gives no separate first peak in the hydroxide. The heights weren't checked, and we found no measured spectrum of a film like these or of a defect.", "series": "O K edges: added H atoms in amorphous In–Ga oxide (In:Ga = 2:1)", "cell": {"name": "cell 2, site 104", "atoms_with_no_defect": "In48 Ga24 O108", "side_Å": 13.15, "film's_density_g/cm³": 6.44}, "charge": "+1", "hydrogen_is": "a hydroxyl", "atoms_within_4_Å_of_the_defect_or_described_below,_by_their_numbers_in_this_cell,_xyz_in_Å": "H 180: 0.00 0.00 0.00; O 148: 0.98 0.18 -0.06; O 116: -1.74 -0.38 -0.14; Ga 49: 1.92 -0.19 1.61; Ga 65: -1.33 -1.56 -1.54; O 86: 0.19 -2.51 -0.77; Ga 53: 1.60 1.66 -1.29; In 25: 2.04 -1.58 -1.12; O 104: 0.73 -1.44 2.32; In 9: -0.90 2.11 1.71; O 109: 0.36 2.89 0.10; O 78: 0.03 1.91 -2.35; O 88: 0.63 1.07 2.81; O 102: -0.16 -0.90 -2.96; O 93: -1.96 0.42 2.72; O 177: -2.40 2.45 0.18; In 13: -0.01 -3.20 1.36; In 47: -2.96 -1.08 1.51; O 159: 3.18 -1.35 0.65; O 138: 2.92 0.17 -1.98; In 8: -3.33 0.93 -0.90; O 163: 3.09 1.99 -0.17; Ga 54: -0.25 -0.44 3.66; O 161: -2.77 -0.52 -2.51; In 23: -1.38 0.80 -3.59; In 41: -1.23 3.51 -1.26; O 111: -1.99 -2.88 1.89", "O": "atom 148", "is": "a hydroxyl's O", "neighbours_(and_how_many_O_each_metal_has)": "Ga at 1.95 Å (5 O), Ga at 2.03 Å (6 O), In at 2.32 Å (5 O); H at 0.994 Å", "from_the_defect_Å": 0.99, "in_the_perfect_film": "Ga at 1.90 Å (5 O), Ga at 1.98 Å (6 O), In at 2.25 Å (6 O), In at 2.29 Å (6 O)", "moved_from_there_Å": 0.12, "initial-state_shift_in_r²SCAN_eV": 1.36, "of_which_the_change_from_the_perfect_film_eV": 1.19, "absorption_in_the_perfect_film": {"cross-section_in_Mb_at_every_0.5_eV_from_528_eV": {"r²SCAN, whole hole": "0.00 0.00 0.00 0.00 0.00 0.00 0.01 0.04 0.11 0.26 0.52 0.74 0.90 1.12 1.21 0.93 0.67 0.63 0.66 0.72 0.78 0.80 0.84 0.85 0.83 0.82 0.74 0.61 0.54 0.50 0.43 0.36 0.31 0.28 0.27 0.27 0.28 0.28 0.27 0.25 0.25", "r²SCAN, half a hole": "0.00 0.00 0.00 0.00 0.00 0.02 0.04 0.08 0.15 0.29 0.49 0.68 0.77 0.91 1.12 1.03 0.84 0.82 0.85 0.83 0.82 0.88 0.93 0.96 1.03 1.08 1.00 0.89 0.84 0.71 0.56 0.46 0.40 0.36 0.36 0.36 0.35 0.33 0.31 0.30 0.28", "LAK, whole hole": "0.00 0.00 0.00 0.00 0.00 0.00 0.02 0.05 0.12 0.26 0.50 0.70 0.87 1.11 1.21 0.92 0.66 0.61 0.62 0.68 0.73 0.75 0.79 0.81 0.81 0.80 0.73 0.60 0.53 0.49 0.43 0.36 0.31 0.28 0.27 0.27 0.27 0.27 0.26 0.25 0.24"}, "peaks_in_eV_(and_Mb)": {"r²SCAN, whole hole": "534.8 (1.22), 539.3 (0.85)", "r²SCAN, half a hole": "535.1 (1.13), 540.5 (1.08)", "LAK, whole hole": "534.9 (1.22), 539.4 (0.81)"}, "edge_eV": {"r²SCAN, whole hole": 532.47, "r²SCAN, half a hole": 532.38, "LAK, whole hole": 532.47}, "mean_energy_eV": {"r²SCAN, whole hole": 538.65, "r²SCAN, half a hole": 539.05, "LAK, whole hole": 538.66}}, "absorption_with_the_defect": {"cross-section_in_Mb_at_every_0.5_eV_from_528_eV": {"r²SCAN, whole hole": "0.00 0.00 0.00 0.00 0.00 0.00 0.00 0.00 0.00 0.01 0.02 0.06 0.13 0.29 0.57 0.91 1.20 1.23 1.09 0.97 0.91 0.90 0.93 1.00 1.07 1.02 0.95 1.02 1.00 0.83 0.66 0.51 0.43 0.39 0.35 0.35 0.35 0.31 0.27 0.26 0.26", "r²SCAN, half a hole": "0.00 0.00 0.00 0.00 0.00 0.00 0.00 0.00 0.00 0.02 0.04 0.08 0.15 0.28 0.44 0.65 0.89 1.05 0.91 0.74 0.77 0.81 0.80 0.89 1.12 1.19 1.16 1.35 1.45 1.38 1.13 0.89 0.71 0.56 0.51 0.50 0.45 0.39 0.36 0.35 0.34", "LAK, whole hole": "0.00 0.00 0.00 0.00 0.00 0.00 0.00 0.00 0.00 0.00 0.02 0.05 0.12 0.26 0.52 0.84 1.16 1.28 1.17 1.01 0.91 0.86 0.87 0.95 1.00 0.97 0.90 0.95 0.98 0.84 0.68 0.53 0.44 0.39 0.35 0.34 0.35 0.32 0.28 0.26 0.26"}, "peaks_in_eV_(and_Mb)": {"r²SCAN, whole hole": "536.3 (1.25), 540.1 (1.07), 541.7 (1.04)", "r²SCAN, half a hole": "536.5 (1.05), 540.3 (1.20), 542.0 (1.45)", "LAK, whole hole": "536.4 (1.28), 540.1 (1.00), 541.8 (0.99)"}, "edge_eV": {"r²SCAN, whole hole": 534.4, "r²SCAN, half a hole": 534.42, "LAK, whole hole": 534.48}, "mean_energy_eV": {"r²SCAN, whole hole": 539.89, "r²SCAN, half a hole": 540.67, "LAK, whole hole": 539.93}}, "change_from_the_perfect_film_eV": {"edge": {"r²SCAN, whole hole": 1.93, "r²SCAN, half a hole": 2.03, "LAK, whole hole": 2.01}, "mean energy": {"r²SCAN, whole hole": 1.24, "r²SCAN, half a hole": 1.62, "LAK, whole hole": 1.27}}, "run_times": ["r²SCAN ground state, with core levels and field gradients, in VASP, 2 runs (180 to 181 atoms): 599 to 943 s each on 16 vCPUs (AMD EPYC, Intel Xeon).", "r²SCAN single point with a core hole, and its absorption at that density, in VASP, 2 runs (180 to 181 atoms): 2,274 to 3,412 s each on 16 vCPUs (Intel Xeon).", "r²SCAN single point with half a core hole, and its absorption at that density, in VASP, 2 runs (180 to 181 atoms): 2,049 to 2,432 s each on 16 vCPUs (AMD EPYC, Intel Xeon).", "LAK single point with a core hole, and its absorption at that density, in VASP, 2 runs (180 to 181 atoms): 2,636 to 3,752 s each on 16 vCPUs (AMD EPYC, Intel Xeon).", "LAK ground state, with core levels and field gradients, in VASP, 2 runs (180 to 181 atoms): 890 to 1,163 s each on 16 vCPUs (Intel Xeon)."]}